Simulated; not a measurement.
{"material": "amorphous SiO₂/largely crystalline HfO₂ with an oxide layer of 75% Lu and 25% Sc", "family": "dipole layers between amorphous silica and largely crystalline hafnia", "design": {"dopant": "Sc", "codopant": "Lu", "share": 75}, "added_cations_1e14_per_cm2": {"Lu": 5.44, "Sc": 1.81}, "method": "Learned potentials made this structure. NEP89 quenched the two films, and PET-MAD relaxed them, and then, with every mass set to 25 u, melted the middle of the stack at 5000 K, held it at 3200 K for 4.5 ps, cooled it to 1400 K in 9 ps and then to 100 K, and relaxed it. r²SCAN at 500 eV (PAW, Γ point, dipole correction) then relaxed it for up to 12 steps, towards 0.12 eV/Å. Atoms tagged 0 stayed where the potentials put them, and those tagged 2 moved as one body. The undoped stacks' and crystalline oxides' values were calculated beforehand in the DFT code, with the same PAW files. A threshold shift is the vacuum step of a blank, which is the same stack with a layer of HfO₂, less this stack's.", "check_against_measurements": "This method missed its check: for six elements, differences between mean shifts were 0.32 V off, where 0.25 was allowed and predicting no change gives 0.44. That supports a large change's direction, and not its size. The other quantities are unchecked. No measured shift was compared for Lu. Measured with Sc alone, in other stacks: −0.05 V for a whole film of its oxide, with fixed charge taken out (Adachi et al., ECS Transactions 11(4), 157, 2007).", "limits": "There is no silicon channel, gate metal or fixed charge, and the layer was put at the interface by hand. The potentials have no explicit long-range electrostatics. PET-MAD's energies favour large dipoles more than r²SCAN's do, so it probably exaggerates differences between layers. The slab's free faces can set its gap. The melt's height is fixed by an assumed volume for each oxide, which the added thickness mostly repeats.", "note": "This is one small glass. Its step scatters from glass to glass by 0.6 to 1.2 V, depending on the layer, so only the mean of many is a prediction. A state's shares are as the DFT code divides it among the atoms, and another division would give other shares.", "zero_of_the_shifts": "The blank only adds HfO₂ to HfO₂, which should shift nothing, yet its vacuum step lies 0.26 ± 0.05 V from that of the stack with no layer, for an unknown cause. So the zero of these shifts is unsure by about that much, and those from the blank were mostly more negative than the measured ones. This layer's mean shift is negative from the blank and positive from the stack with no layer, so the calculation doesn't show which way it moves a threshold.", "threshold_shift_of_all_cells_V": {"mean": -0.256, "standard_error": 0.078, "cells": 124, "mean_from_the_stack_with_no_layer": 0.012}, "r2SCAN": {"vacuum_step_hafnia_less_silica_eV": -1.495, "slab_gap_eV": 3.862, "highest_filled_state_shares": {"O": 0.88, "Si": 0.03, "Hf": 0.0, "Sc": 0.0, "Lu": 0.08}, "lowest_empty_state_shares": {"O": 0.4, "Si": 0.0, "Hf": 0.6, "Sc": 0.0, "Lu": 0.0}, "threshold_shift_V": 0.067, "largest_force_left_eV_per_angstrom": 1.268, "dopants": {"Lu": {"effective_coordination_number": 5.11, "oxygen_bond_angstrom": 2.198, "share_of_its_oxygens_on_Si": 0.57, "share_of_its_oxygens_on_Hf": 0.35}, "Sc": {"effective_coordination_number": 4.15, "oxygen_bond_angstrom": 2.027, "share_of_its_oxygens_on_Si": 0.33, "share_of_its_oxygens_on_Hf": 0.44}}, "Si_O_Si_bridges": 43, "oxygens_on_one_Si": 11, "O_O_bonds": 0}, "structure_from_the_learned_potentials": {"cell_angstrom": [10.5, 10.5, 29.0], "elements": "O Si Si Si O O O Si O O O Si Si O Si O Si Si Si O Si O O Si O O O Si Si O O O O O Si O O Si O O Si O O O O Si O O Si O O O O Si O Si O O O Si Si O O Si O O O O O O O O O O O O O O O Hf O O O Hf O O O Hf O O Hf O Hf O O O O Hf O O O Hf O O Hf O O Hf Hf Hf O O O Hf O Hf O O O O O Hf Hf Hf Hf O O O Hf Hf O O Hf O O O Hf Hf Hf O Hf O O O Sc O Lu O Lu O Lu Sc O O O O Lu Lu O O O O O Lu", "tags": "00111100000110111001000110100110001110100111110011010100111110001101111012212111111212121221211121122221122121122121221212122111122212221121222111111111111111111111", "positions_angstrom": [[3.377, 3.662, 5.9], [4.443, 4.417, 6.884], [7.202, 6.618, 9.006], [1.861, 10.148, 11.709], [7.752, 6.378, 14.587], [1.94, 5.804, 12.305], [4.053, 10.207, 8.349], [3.452, 9.07, 7.346], [10.32, 10.194, 5.714], [0.429, 7.787, 6.997], [9.6, 4.135, 7.211], [7.267, 7.684, 13.824], [4.223, 0.249, 9.886], [0.727, 4.237, 5.256], [5.297, 1.048, 14.233], [2.656, 0.162, 10.422], [9.866, 8.692, 10.362], [1.226, 7.245, 8.345], [0.24, 4.218, 8.33], [4.396, 6.698, 12.427], [5.361, 7.169, 6.828], [0.87, 9.965, 8.168], [9.397, 2.346, 5.223], [8.171, 6.666, 11.268], [0.333, 1.483, 10.079], [4.699, 8.564, 6.442], [1.534, 1.148, 12.443], [9.644, 3.925, 5.624], [10.428, 0.563, 8.844], [0.372, 9.563, 11.46], [9.326, 9.997, 9.506], [4.219, 6.012, 6.761], [7.773, 5.666, 7.856], [6.551, 6.678, 5.836], [1.216, 2.234, 11.194], [4.589, 1.866, 9.889], [9.9, 3.952, 9.682], [0.819, 9.331, 6.668], [6.172, 1.505, 12.876], [2.749, 7.837, 8.183], [1.814, 3.294, 6.103], [8.385, 7.573, 9.718], [2.33, 2.997, 10.354], [4.263, 10.465, 13.757], [7.544, 3.398, 13.948], [3.568, 5.375, 12.287], [6.019, 4.172, 6.491], [0.948, 5.666, 8.441], [8.025, 10.477, 14.786], [5.116, 9.809, 10.781], [9.992, 1.498, 7.59], [9.004, 5.3, 11.833], [1.41, 1.772, 5.692], [3.873, 3.339, 9.907], [2.364, 9.515, 6.218], [7.235, 5.285, 6.346], [2.544, 8.926, 12.472], [3.522, 4.39, 13.638], [0.56, 7.816, 9.686], [9.41, 3.852, 11.221], [7.632, 2.189, 12.945], [4.112, 3.984, 8.409], [5.928, 7.349, 8.356], [10.37, 1.303, 6.009], [7.018, 5.8, 10.379], [0.311, 3.36, 11.974], [1.483, 3.366, 7.701], [9.479, 7.717, 11.701], [5.844, 8.102, 14.443], [8.312, 2.692, 11.527], [4.184, 4.463, 11.032], [8.346, 4.826, 5.23], [9.034, 0.249, 16.048], [3.538, 5.34, 21.96], [0.037, 0.089, 21.957], [8.884, 7.104, 19.928], [7.037, 7.867, 21.769], [8.631, 4.1, 19.694], [1.931, 3.937, 19.648], [3.614, 7.947, 19.677], [1.806, 6.785, 20.184], [1.762, 1.474, 20.049], [7.518, 9.648, 18.871], [0.038, 3.866, 23.345], [6.876, 6.274, 18.436], [8.786, 2.572, 23.717], [6.962, 1.533, 18.079], [1.788, 1.203, 22.239], [10.282, 9.662, 18.524], [5.287, 7.825, 23.725], [3.538, 3.865, 23.342], [5.33, 5.406, 16.411], [5.289, 1.202, 22.239], [2.119, 9.128, 19.134], [8.555, 7.391, 16.926], [8.8, 1.486, 20.064], [3.536, 2.614, 21.756], [8.816, 0.521, 18.12], [3.67, 0.935, 18.293], [1.791, 5.012, 23.776], [3.538, 0.087, 21.954], [8.788, 6.458, 22.256], [1.787, 2.572, 23.71], [10.484, 1.736, 18.109], [1.885, 5.155, 17.921], [8.788, 10.269, 23.773], [0.038, 5.342, 21.964], [6.846, 7.933, 19.647], [0.037, 9.122, 23.352], [1.598, 0.369, 18.195], [3.422, 6.506, 18.229], [5.288, 2.571, 23.711], [0.03, 2.617, 21.758], [8.908, 5.681, 18.141], [5.288, 5.011, 23.775], [0.29, 7.976, 19.548], [0.029, 7.869, 21.77], [8.785, 7.826, 23.732], [5.379, 8.532, 17.824], [7.036, 2.615, 21.757], [5.37, 1.409, 20.145], [8.787, 1.205, 22.242], [7.108, 2.777, 19.708], [5.29, 6.454, 22.253], [7.039, 3.864, 23.344], [5.401, 3.868, 19.718], [5.199, 6.634, 20.159], [0.438, 6.883, 17.814], [5.509, 0.015, 18.565], [3.538, 9.12, 23.348], [7.04, 5.34, 21.961], [1.789, 10.267, 23.77], [0.03, 3.032, 19.636], [5.287, 10.267, 23.771], [1.785, 7.826, 23.723], [8.79, 5.013, 23.777], [5.048, 5.333, 18.405], [3.576, 2.603, 19.57], [7.038, 9.12, 23.351], [2.202, 4.757, 16.007], [1.788, 6.455, 22.253], [7.039, 0.087, 21.957], [3.535, 7.865, 21.768], [0.035, 4.411, 18.114], [4.132, 4.018, 15.564], [3.689, 3.814, 17.852], [8.85, 4.524, 14.966], [0.455, 9.046, 14.523], [0.822, 7.644, 12.894], [4.727, 2.24, 15.145], [0.432, 0.883, 14.71], [10.176, 7.79, 15.821], [0.032, 3.034, 14.729], [0.089, 6.242, 14.558], [8.621, 0.948, 13.589], [8.262, 8.917, 14.34], [6.45, 7.208, 16.348], [1.352, 4.535, 14.055], [6.513, 0.321, 15.182], [7.124, 7.516, 12.235], [1.64, 0.498, 16.3], [8.132, 4.488, 16.866], [5.178, 9.268, 20.138], [4.712, 8.752, 12.569]]}, "structure_after_r2SCAN": {"cell_angstrom": [10.5, 10.5, 29.0], "elements": "O Si Si Si O O O Si O O O Si Si O Si O Si Si Si O Si O O Si O O O Si Si O O O O O Si O O Si O O Si O O O O Si O O Si O O O O Si O Si O O O Si Si O O Si O O O O O O O O O O O O O O O Hf O O O Hf O O O Hf O O Hf O Hf O O O O Hf O O O Hf O O Hf O O Hf Hf Hf O O O Hf O Hf O O O O O Hf Hf Hf Hf O O O Hf Hf O O Hf O O O Hf Hf Hf O Hf O O O Sc O Lu O Lu O Lu Sc O O O O Lu Lu O O O O O Lu", "tags": "00111100000110111001000110100110001110100111110011010100111110001101111012212111111212121221211121122221122121122121221212122111122212221121222111111111111111111111", "positions_angstrom": [[3.377, 3.662, 5.9], [4.443, 4.417, 6.884], [7.228, 6.636, 9.01], [2.0, 10.197, 11.718], [8.8, 7.23, 14.525], [2.246, 5.781, 12.259], [4.053, 10.207, 8.349], [3.452, 9.07, 7.346], [10.32, 10.194, 5.714], [0.429, 7.787, 6.997], [9.6, 4.135, 7.211], [7.756, 8.198, 13.713], [4.302, 0.271, 9.86], [0.727, 4.237, 5.256], [5.429, 1.141, 14.4], [2.755, 0.231, 10.425], [9.958, 8.748, 10.383], [1.226, 7.245, 8.345], [0.24, 4.218, 8.33], [4.662, 6.777, 12.29], [5.361, 7.169, 6.828], [0.87, 9.965, 8.168], [9.397, 2.346, 5.223], [8.251, 6.752, 11.252], [0.405, 1.52, 10.031], [4.699, 8.564, 6.442], [1.616, 1.193, 12.421], [9.644, 3.925, 5.624], [10.428, 0.563, 8.844], [0.539, 9.587, 11.416], [9.35, 10.034, 9.568], [4.219, 6.012, 6.761], [7.773, 5.666, 7.856], [6.551, 6.678, 5.836], [1.255, 2.278, 11.169], [4.676, 1.879, 9.843], [9.863, 3.979, 9.658], [0.819, 9.331, 6.668], [6.218, 1.794, 13.076], [2.749, 7.837, 8.183], [1.814, 3.294, 6.103], [8.433, 7.604, 9.695], [2.428, 3.06, 10.438], [4.568, 10.418, 13.898], [7.432, 4.063, 13.852], [3.876, 5.423, 12.175], [6.019, 4.172, 6.491], [0.948, 5.666, 8.441], [8.185, 10.928, 14.781], [5.217, 9.874, 10.788], [9.992, 1.498, 7.59], [9.15, 5.415, 11.848], [1.41, 1.772, 5.692], [3.956, 3.338, 9.891], [2.364, 9.515, 6.218], [7.235, 5.285, 6.346], [2.732, 9.004, 12.482], [3.999, 4.467, 13.53], [0.596, 7.819, 9.693], [9.433, 3.935, 11.198], [7.561, 2.681, 13.056], [4.112, 3.984, 8.409], [5.928, 7.349, 8.356], [10.37, 1.303, 6.009], [7.091, 5.854, 10.422], [0.297, 3.362, 11.93], [1.483, 3.366, 7.701], [9.581, 7.794, 11.694], [6.379, 8.19, 14.535], [8.211, 2.926, 11.558], [4.406, 4.479, 10.938], [8.346, 4.826, 5.23], [9.32, 0.354, 15.957], [4.107, 5.544, 21.831], [0.606, 0.293, 21.828], [9.482, 7.239, 19.852], [7.606, 8.071, 21.641], [9.171, 4.257, 19.467], [2.46, 4.108, 19.554], [4.104, 8.097, 19.596], [2.359, 6.974, 20.061], [2.309, 1.633, 19.895], [8.098, 9.979, 19.044], [0.607, 4.07, 23.216], [7.466, 6.259, 18.431], [9.355, 2.776, 23.588], [7.555, 1.754, 17.925], [2.356, 1.407, 22.11], [10.846, 9.878, 18.476], [5.856, 8.029, 23.596], [4.107, 4.069, 23.213], [5.909, 5.464, 16.362], [5.858, 1.406, 22.11], [2.669, 9.276, 18.912], [9.07, 7.866, 17.267], [9.38, 1.706, 19.953], [4.105, 2.818, 21.627], [9.372, 0.685, 18.064], [4.229, 1.08, 18.151], [2.36, 5.216, 23.647], [4.106, 0.291, 21.825], [9.356, 6.662, 22.128], [2.356, 2.776, 23.581], [11.032, 1.91, 17.964], [2.441, 5.341, 17.843], [9.357, 10.473, 23.644], [0.607, 5.546, 21.835], [7.429, 8.107, 19.409], [0.606, 9.326, 23.223], [2.158, 0.533, 18.028], [3.986, 6.723, 18.091], [5.856, 2.775, 23.582], [0.599, 2.821, 21.629], [9.526, 5.887, 18.099], [5.857, 5.215, 23.646], [0.834, 8.176, 19.41], [0.598, 8.073, 21.642], [9.354, 8.03, 23.603], [6.363, 8.658, 17.613], [7.605, 2.819, 21.628], [5.956, 1.558, 19.992], [9.356, 1.409, 22.113], [7.638, 2.928, 19.591], [5.859, 6.658, 22.124], [7.608, 4.068, 23.216], [5.941, 4.024, 19.65], [5.748, 6.839, 20.034], [0.964, 7.023, 17.704], [6.116, 0.163, 18.34], [4.107, 9.324, 23.22], [7.608, 5.544, 21.833], [2.358, 10.471, 23.641], [0.584, 3.19, 19.491], [5.855, 10.471, 23.642], [2.354, 8.03, 23.595], [9.358, 5.217, 23.648], [5.586, 5.506, 18.346], [4.141, 2.738, 19.437], [7.607, 9.324, 23.222], [2.843, 4.968, 15.941], [2.357, 6.659, 22.124], [7.607, 0.291, 21.828], [4.104, 8.069, 21.639], [0.592, 4.55, 17.931], [4.725, 4.202, 15.42], [4.212, 3.992, 17.821], [9.305, 4.824, 14.508], [0.54, 9.091, 14.388], [1.044, 7.647, 12.784], [4.741, 2.27, 15.303], [0.65, 1.038, 14.698], [10.427, 7.821, 15.683], [0.401, 3.24, 14.681], [0.621, 6.263, 14.476], [8.672, 1.715, 13.869], [8.3, 9.747, 13.673], [7.232, 7.129, 16.245], [1.889, 4.601, 14.116], [6.712, 0.587, 15.398], [7.278, 7.612, 12.272], [1.991, 0.572, 16.127], [8.706, 5.287, 16.391], [5.643, 9.432, 19.861], [4.968, 8.795, 12.594]]}, "run_times": ["melt and quench of 2 cells with the learned potential PET-MAD, 64 runs (164 atoms): 2,024 to 5,140 s each on 4 vCPUs (AMD EPYC, Intel Xeon).", "r²SCAN relaxation, 128 runs (164 atoms): 130 to 1,020 s each on 16 vCPUs (AMD EPYC, Intel Xeon).", "HSE06 single point, 4 runs (164 atoms): 425 to 596 s each on 16 vCPUs (AMD EPYC)."]}